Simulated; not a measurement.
{"fragment": "CH2NH", "formula": "CH3N", "face": "Cu(111)", "about": "Part of a network of reactions for the thermal atomic layer deposition of Cu on itself. The slab was cut from the crystal at rev-vdW-DF2's lattice (a = 3.608 Å), and is 6.2 Å thick, with its lowest 50% of atoms held. In rev-vdW-DF2's tests of this slab with Cl, CO and an adatom, a finer k-mesh than the energies' moved an energy of adsorption by up to 0.02 eV (1.4%), a wider cell (where the site was the same) by 0.03 eV (2.2%), and more held layers by 0.04 eV (3.0%), where the percentages are of those energies' mean size.", "method": "Plane-wave PAW DFT. rev-vdW-DF2 made the structures and vibrations, from starts that learned potentials proposed, and r²SCAN+rVV10, optB88-vdW and RPBE are single points on those structures. optB88-vdW is close kin to rev-vdW-DF2, so their agreement shows little, and RPBE has no dispersion, so it binds large fragments too weakly. A star marks what is adsorbed. Each fragment is alone in its cell on a clean face, where a film that grows is crowded and rough. Energies are electronic, with no zero-point energy unless they say so. The slab is Cu64, with its lowest 32 atoms held, in a cell of 0.90 nm² by 22.5 Å, with a dipole correction. Its k-mesh is 2×2 shifted for structures and 4×4 shifted for energies, which are extrapolated from a Gaussian smearing of 0.2 eV. Each energy had a search for lower electronic states. rev-vdW-DF2's also tested for a magnet, and the other methods have spin only where it found one. Free molecules and solids were relaxed in rev-vdW-DF2 too, in cells and meshes of their own, and each method has one cutoff for them and the slab. Atoms count as bonded within 1.22 times the sum of their covalent radii plus 0.1 Å, and hollows of different stacking aren't told apart. Wavenumbers are with the slab held still, so by the reduced mass the stretch of a bond to one of its atoms is too low, by up to about half where that atom is much the lighter.", "search": "The learned potential PET-MAD relaxed 40 starts, which were made by docking it at random sites. It then tried 16 changes to the lowest. Another learned potential relaxed 96 more starts. DFT relaxed 4 of the proposed structures.", "known_errors": ["Against 9 binding energies of H, O and small molecules on Ru, Rh and Ir, derived from measurements, the mean absolute error was 0.33 eV (29% of the mean size) in rev-vdW-DF2, 0.49 (43%) in r²SCAN+rVV10, 0.33 (29%) in optB88-vdW and 0.29 (25%) in RPBE. In rev-vdW-DF2, all of them were too strong. RPBE's error is mostly that of NH₃ and two alkanes, which it binds too weakly or not at all. In rev-vdW-DF2, 7 differences between them of over 0.2 eV (0.61 on average) were 25% off, and 100% had the right sign. So rev-vdW-DF2 missed our pass mark (0.2 eV and 25%, with differences under 50% off and 85% right in sign). Trends between faces are barely tested. No measured case had a halogen, a precursor or a large ligand, or was on Mo or a compound.", "A random 75 early fragments were searched again, about three times as hard and from another seed. In rev-vdW-DF2 that found a state over 0.1 eV lower (3% of a mean formation energy) in 6 of them, by at most 0.8 eV. The larger ones among them had had about 50 to 65 starts on PET-MAD, where later ones have 112."], "adsorption_energy_eV": {"reaction": "CH2NH(g) → CH2NH*", "rev-vdW-DF2": -0.75, "r²SCAN+rVV10": -0.92, "optB88-vdW": -0.76, "RPBE": -0.18, "range": "0.74 eV, 113% of their mean size (0.17 eV without RPBE)", "signs": "agree"}, "formation_energy_eV": {"reaction": "CH4(g) + NH3(g) → CH2NH* + 2 H2(g)", "rev-vdW-DF2": 1.66, "r²SCAN+rVV10": 1.76, "optB88-vdW": 1.58, "RPBE": 2.28, "range": "0.70 eV, 38% of their mean size (0.18 eV without RPBE)", "signs": "agree"}, "desorption": {"about": "Whole, by detailed balance with an ideal gas, assuming that every collision sticks with no barrier, on 15 sites a nm². It may react sooner. The adsorbate's atoms vibrate harmonically on a rigid slab, with imaginary modes and those under 50 cm⁻¹ raised to that, which understates the entropy of what is loosely bound.", "°C": [200, 300, 400], "rev-vdW-DF2_zero_point_change_on_adsorbing_eV": 0.06, "free_energy_of_adsorption_at_10_Pa_eV": {"rev-vdW-DF2": [0.43, 0.66, 0.89], "r²SCAN+rVV10": [0.26, 0.49, 0.71], "optB88-vdW": [0.42, 0.65, 0.87]}, "log10_rate_constant_per_s": {"rev-vdW-DF2": [8.8, 10.0, 10.8], "r²SCAN+rVV10": [6.9, 8.4, 9.5], "optB88-vdW": [8.6, 9.8, 10.6], "range": [1.9, 1.6, 1.3]}, "unbound_at_this_structure_or_too_weakly_bound_for_a_rate_in": ["RPBE"]}, "in_rev-vdW-DF2": {"bonded": "N to 1 Cu", "bonds_to_the_slab_Å": {"N4–Cu(s)": [2.0]}, "own_bonds_Å": {"C1–H2": 1.1, "C1–H3": 1.1, "C1–N4": 1.28, "N4–H5": 1.03}, "bader_charge_e": 0.04, "bader_charges_e": {"C1": 0.68, "H2": 0.07, "H3": 0.05, "N4": -1.13, "H5": 0.37}, "work_function_eV": {"clean": 5.02, "with_it": 3.83}, "d_band_centre_of_the_bonded_atoms_when_clean_eV": -2.44, "largest_move_of_a_slab_atom_Å": 0.16, "wavenumbers_cm-1": "53 70 81 205 297 310 1019 1059 1068 1340 1416 1603 2979 3077 3341", "poses_and_their_eV_above_it_on_the_structures_mesh": [["N to 1 Cu", 0.0], ["C to 1 Cu; N to 2 Cu", 0.44]], "structure_Å": "C1 0.00 0.00 3.05; H2 0.91 0.52 2.73; H3 -0.19 -0.11 4.13; N4 -0.80 -0.45 2.17; H5 -1.63 -0.93 2.56; Cu(s) -0.74 -0.41 0.16"}, "run_times": ["a search for a fragment's poses with the learned potential PET-MAD (69 atoms): 277 s on 16 vCPUs (Intel Xeon).", "relaxations with a learned potential, and not DFT (69 atoms): 13 s on one shared H100.", "rev-vdW-DF2 relaxation of a slab, 5 runs (64 to 69 atoms): 33 to 480 s each on 16 vCPUs (AMD EPYC, Intel Xeon).", "rev-vdW-DF2 single point on a slab, with a search for lower electronic states, 3 runs (64 to 69 atoms): 61 to 499 s each on 16 vCPUs (AMD EPYC, Intel Xeon).", "r²SCAN+rVV10 single point on a slab, with a search for lower electronic states, 2 runs (64 to 69 atoms): 156 to 186 s each on 16 vCPUs (AMD EPYC).", "optB88-vdW single point on a slab, with a search for lower electronic states, 2 runs (64 to 69 atoms): 51 to 127 s each on 16 vCPUs (AMD EPYC, Intel Xeon).", "RPBE single point on a slab, with a search for lower electronic states, 2 runs (64 to 69 atoms): 42 to 66 s each on 16 vCPUs (AMD EPYC).", "rev-vdW-DF2 force constants of an adsorbate by finite differences in the DFT code (69 atoms): 653 s on 16 vCPUs (AMD EPYC)."]}